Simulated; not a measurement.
{"formula": "K2VTe3O12", "space_group": "R-3m", "property": "relaxed structure and formation energy", "method": {"name": "r²SCAN", "program": "our DFT code", "known_error": "On oxides and halides in our tests, it missed measured formation enthalpies by 0.07 eV per atom and volumes by 1% on average. Its competing phases and elements may have used any of our builds. Put on one zero, their energies agreed within 0.13 meV per atom in nine of ten, but about one magnetic run in fifty ended in another state."}, "notes": ["A learned potential took the relaxation's first steps, and DFT finished it. No distortion of lower symmetry was looked for, except any that an order of spins or orbitals brings, so the crystal may be unstable against one.", "The values with spin–orbit coupling rest on a further run, with no atom moved and the spins started along c. All the others leave it out. In our tests on six compounds, our DFT code and VASP differed by 0.01 eV per atom on average in the coupling's effect on the formation energy.", "The hull is built from a list of measured and predicted phases of these elements, in the same method. Most of those were relaxed by a learned potential and then loosely by DFT, which in a few left the potential's cell as it was.", "In our tests the cohesive energies of 22 transition metals missed by 0.4 eV per atom on average, and a compound carries its elements' errors in proportion.", "A label such as O1 counts that element's sites, in the structure's order.", "The formation energy is relative to bcc K, bcc V, trigonal Te and O₂ molecules.", "Our list of phases has no other structure of this formula, so none was compared.", "Its gap is called direct or indirect in the zone of the magnetic cell, which is twice as large as the crystal's primitive cell and folds its bands.", "r²SCAN can choose the wrong magnetic order, or give one to a crystal that really has none."], "caution": "Some of these results are doubtful; see the notes after them.", "values": {"formation_energy_eV_per_atom": -1.562, "energy_above_hull_meV_per_atom": 2, "cohesive_energy_eV_per_atom": 4.19, "band_gap_eV": 0.66, "gap_is_direct": false, "least_direct_gap_eV": 0.7, "density_g_per_cm3": 4.61, "volume_Å3_per_atom": 14.08, "magnetic_order": "antiferromagnetic", "kind_of_order_is_decided_in_this_method": true, "net_moment_μB_per_formula_unit": 0.0, "formation_energy_with_spin_orbit_eV_per_atom": -1.55, "band_gap_with_spin_orbit_eV": 0.66, "dimensions_of_bonding": 3, "is_polar": false, "nearest_neighbours_Å": {"Te–O": 1.88, "V–O": 1.91, "K–O": 2.99}, "neighbours": {"K": "9 O (3 at 2.99, 3 at 3.10 and 3 at 3.37 Å) [9 more O at 3.64 to 3.72 Å]", "V": "6 O at 1.91 Å [VO₆ octahedron, angles 86 to 94°]", "Te": "6 O (2 at 1.88 and 4 at 1.95 Å) [TeO₆ octahedron, angles 86 to 94°]", "O1": "1 Te at 1.88 Å, 1 V at 1.91 Å (Te–O–V 137°) and 1 K at 2.99 Å", "O2": "2 Te at 1.95 Å (134° apart) and 2 K at 3.10 and 3.37 Å"}, "lowest_mixture_of_other_formulas": [{"formula": "KTe2O6", "space_group": "C2/m", "share_of_atoms": 0.5, "formation_energy_eV_per_atom": -1.263, "structure_is_from": "the Materials Project"}, {"formula": "KVTeO6", "space_group": "Ima2", "share_of_atoms": 0.5, "formation_energy_eV_per_atom": -1.866, "structure_is_from": "our own calculations"}], "energy_above_that_mixture_meV_per_atom": 2}, "structure": {"cell": {"a": 7.168, "c": 17.091}, "sites": [["K", "6c", 0, 0, 0.3661], ["V", "3a", 0, 0, 0], ["Te", "9d", 0.5, 0, 0.5], ["O", "18h", 0.1292, 0.8708, 0.9397], ["O", "18h", 0.1316, 0.8684, 0.1938]], "relaxed_in": "r²SCAN", "before_relaxation": {"source": "a calculated one from the Alexandria database", "space_group": "R-3m", "cell": {"a": 7.262, "c": 17.336}, "sites": [["K", "6c", 0, 0, 0.3673], ["V", "3a", 0, 0, 0], ["Te", "9d", 0.5, 0, 0.5], ["O", "18h", 0.1305, 0.8695, 0.94], ["O", "18h", 0.1327, 0.8673, 0.1942]]}}, "notes_on_the_results": {"notes": ["Through its 6 O, V shares corners with 6 Te. Through its 6 O, Te shares corners with 2 V and 4 Te (Te–O–Te 134°). That count leaves out K.", "The relaxed crystal is itself among the listed phases, one from Alexandria.", "The spins lie 7.0 Å or more apart and hardly couple, so they would be paramagnetic at all but the lowest temperatures.", "Without a U, the gap in r²SCAN of a compound with moments on an open d shell can be several times too narrow."]}, "run_times": {"relaxation_and_ground_state": ["The learned potential PET-OMat, first guess at the structure, which DFT may not use (18 atoms): 8 s on 4 vCPUs (Intel Xeon).", "Our DFT code, r²SCAN single point, 3 runs (18 atoms): from 13 s (4×4×4 k-mesh, light settings) to 21 s (4×4×4 k-mesh, spin-polarised, light settings) on 4 vCPUs (Intel Xeon), summing to 50 s.", "Our DFT code, r²SCAN single point, 7 runs: from 6 s (18 atoms, 7×7×7 k-mesh) to 15 s (18 atoms, 196 k-points, spin-polarised) on 16 vCPUs, summing to 82 s.", "Our DFT code, r²SCAN relaxation, 3 runs (18 atoms): from 9 s (196 k-points, 3 steps) to 15 s (4×4×4 k-mesh, spin-polarised, 6 steps) on 16 vCPUs (Intel Xeon), summing to 36 s.", "Our DFT code, r²SCAN single point with band energies, 3 runs (36 atoms, spin-polarised): from 17 s (36 k-points, bands at 10 k-points) to 34 s (98 k-points, bands at 19 k-points) on 16 vCPUs (Intel Xeon), summing to 82 s.", "Our DFT code, r²SCAN+SOC single point with band energies (36 atoms, 36 k-points, bands at 10 k-points): 30 s on 16 vCPUs (AMD EPYC).", "Together these used 65 vCPU-minutes."]}}